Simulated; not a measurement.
{"formula": "NbVMo2", "space_group": "Pmma", "property": "plasma frequency and Fermi velocity", "method": {"name": "r²SCAN", "program": "The DFT code and BoltzTraP2 26.3.1", "known_error": "In our tests on 28 metals, its plasma frequencies missed the measured ones by 13% in the median and were mostly too high, most of all in the magnets Fe and FeSn, at 1.7 and 2.6 times the measured."}, "notes": ["BoltzTraP2 interpolated the bands from 1881 irreducible k-points. The sums over the Fermi surface are at 300 K, without spin–orbit coupling. The plasma frequency is Drude's, unscreened. All electrons are taken to have one mean free path λ, which isn't calculated. Correlations that make electrons heavier are left out."], "values": {"plasma_frequency_eV": 7.15, "rms_fermi_velocity_1e5_m_per_s": 7.04, "resistivity_times_mean_free_path_1e-16_ohm_m2": 7.32, "lowest_plasma_frequency_eV": 5.95, "highest_plasma_frequency_eV": 7.93, "resistivity_times_mean_free_path_along_best_axis_1e-16_ohm_m2": 6.05, "resistivity_times_mean_free_path_along_worst_axis_1e-16_ohm_m2": 10.3}, "structure": {"cell": {"a": 4.464, "b": 3.151, "c": 8.823}, "sites": [["Nb", "2e", 0.25, 0, 0.1306], ["V", "2e", 0.25, 0, 0.6193], ["Mo", "2f", 0.25, 0.5, 0.3847], ["Mo", "2f", 0.25, 0.5, 0.8663]], "relaxed_in": "r²SCAN", "starting_structure": "a calculated one from the Alexandria database"}, "ground_state": {"method": "r²SCAN", "program": "dft", "energy_above_hull_meV_per_atom": 27, "magnetic_order": "none"}, "notes_on_the_results": {"notes": ["The plasma frequency is 7.93 eV along b, 7.42 along a and 5.95 along c, with a root mean square of 7.15. On their own k-mesh, these sums have 0.61 states per eV and atom at the Fermi level.", "The resistivity times λ is 6.05 × 10⁻¹⁶ Ω m² along b, 6.80 along a and 10.3 along c, with a harmonic mean of 7.32."]}, "run_times": {"this_property": ["r²SCAN single point with band energies (8 atoms, 378 k-points, bands at 115 k-points): 16 s on 4 vCPUs (AMD EPYC).", "r²SCAN single point with band energies, 7 runs (8 atoms, 378 k-points): from 9 s (bands at 288 k-points) to 16 s (bands at 940 k-points) on 16 vCPUs (AMD EPYC), summing to 88 s.", "BoltzTraP2, band interpolation and Boltzmann transport, 4 runs (8 atoms): from 11 s (9 bands, 115 irreducible k-points) to 30 s (10 bands, 1,881 irreducible k-points) on 4 vCPUs (Intel Xeon), summing to 70 s.", "Together these used 29 vCPU-minutes."]}}